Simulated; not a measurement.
{"series": "H replaced by I (1/3 for each (1×1) cell), on H-ended (111) faces of the class: group IV", "what_changes": "the material, and with it the slab's cell and thickness", "about": "These values are gathered from the members' own records, and the series may have further members that aren't given here. A pair of members is compared in the methods that have both. The methods disagree on it if two put it in opposite orders, each by more than any stated margin, and it's otherwise too close to tell if one is within that margin. Signs are counted likewise. A percentage is null where the mean size is within the margin. Agreement between methods doesn't show that they're right.", "quantities": [{"quantity": "the mean energy of H(surface) + HI(g) → I(surface) + H₂(g), in eV", "methods_and_checks": ["r²SCAN+rVV10, on the lowest structures that a search on learned potentials and DFT's relaxations found. A mean or a change counts from the starting surface. RPBE, rev-vdW-DF2 and HSE06 are single points on the r²SCAN+rVV10 structures and lattice, and of those only rev-vdW-DF2 has dispersion. The cell keeps the untreated lattice, so a modified layer can be strained. Energies have no zero-point, thermal or spin–orbit terms, and none is a barrier. Against measurements, r²SCAN+rVV10 overbound atoms on metals by a mean 12% of their bonds (28% for halogens), where RPBE erred by 5%, and its shifts of levels were off by 38%. Both missed our marks. No binding energy was checked on a semiconductor."], "members": [{"member": "Ge(111), with one H on each top Ge atom, at 2.4 per nm²", "note": "The added atoms lie on the surface, and break none of its back bonds.", "r²SCAN+rVV10": -1.06, "RPBE": -0.78, "rev-vdW-DF2": -1.08, "HSE06": -0.81}, {"member": "Si(111), with one H on each top Si atom, at 2.6 per nm²", "note": "The added atoms lie on the surface, and break none of its back bonds.", "r²SCAN+rVV10": -1.0, "RPBE": -0.67, "rev-vdW-DF2": -1.0, "HSE06": -0.74}], "agreement": {"margin": 0.03, "all methods": {"on_each_member's_sign": {"agree": 2, "disagree": 0}, "on_each_pair's_order": {"agree": 1, "disagree": 0}}, "RPBE against r²SCAN+rVV10": {"on_each_member's_sign": {"agree": 2, "disagree": 0}, "on_each_pair's_order": {"agree": 1, "disagree": 0}, "mean_difference": 0.305, "mean_absolute_difference_as_percent_of_the_mean_size": 29.6, "mean_absolute_difference_in_changes_between_members_as_percent_of_their_mean_size": 83.3}, "rev-vdW-DF2 against r²SCAN+rVV10": {"on_each_member's_sign": {"agree": 2, "disagree": 0}, "on_each_pair's_order": {"agree": 1, "disagree": 0}, "mean_difference": -0.01, "mean_absolute_difference_as_percent_of_the_mean_size": 1.0, "mean_absolute_difference_in_changes_between_members_as_percent_of_their_mean_size": 33.3}, "HSE06 against r²SCAN+rVV10": {"on_each_member's_sign": {"agree": 2, "disagree": 0}, "on_each_pair's_order": {"agree": 1, "disagree": 0}, "mean_difference": 0.255, "mean_absolute_difference_as_percent_of_the_mean_size": 24.8, "mean_absolute_difference_in_changes_between_members_as_percent_of_their_mean_size": 16.7}}}, {"quantity": "the rise of the vacuum level over the slab's inside, in eV", "methods_and_checks": ["r²SCAN+rVV10, on the lowest structures that a search on learned potentials and DFT's relaxations found. A mean or a change counts from the starting surface. RPBE, rev-vdW-DF2 and HSE06 are single points on the r²SCAN+rVV10 structures and lattice, and of those only rev-vdW-DF2 has dispersion. The cell keeps the untreated lattice, so a modified layer can be strained. Energies have no zero-point, thermal or spin–orbit terms, and none is a barrier. Against measurements, r²SCAN+rVV10 overbound atoms on metals by a mean 12% of their bonds (28% for halogens), where RPBE erred by 5%, and its shifts of levels were off by 38%. Both missed our marks. No binding energy was checked on a semiconductor."], "members": [{"member": "Ge(111), with one H on each top Ge atom, at 2.4 per nm²", "r²SCAN+rVV10": 0.63, "RPBE": 0.59, "rev-vdW-DF2": 0.57, "HSE06": 0.67}, {"member": "Si(111), with one H on each top Si atom, at 2.6 per nm²", "r²SCAN+rVV10": 0.39, "RPBE": 0.35, "rev-vdW-DF2": 0.35, "HSE06": 0.44}], "agreement": {"margin": 0.03, "all methods": {"on_each_member's_sign": {"agree": 2, "disagree": 0}, "on_each_pair's_order": {"agree": 1, "disagree": 0}}, "RPBE against r²SCAN+rVV10": {"on_each_member's_sign": {"agree": 2, "disagree": 0}, "on_each_pair's_order": {"agree": 1, "disagree": 0}, "mean_difference": -0.04, "mean_absolute_difference_as_percent_of_the_mean_size": 7.8, "mean_absolute_difference_in_changes_between_members_as_percent_of_their_mean_size": 0.0}, "rev-vdW-DF2 against r²SCAN+rVV10": {"on_each_member's_sign": {"agree": 2, "disagree": 0}, "on_each_pair's_order": {"agree": 1, "disagree": 0}, "mean_difference": -0.05, "mean_absolute_difference_as_percent_of_the_mean_size": 9.8, "mean_absolute_difference_in_changes_between_members_as_percent_of_their_mean_size": 8.3}, "HSE06 against r²SCAN+rVV10": {"on_each_member's_sign": {"agree": 2, "disagree": 0}, "on_each_pair's_order": {"agree": 1, "disagree": 0}, "mean_difference": 0.045, "mean_absolute_difference_as_percent_of_the_mean_size": 8.8, "mean_absolute_difference_in_changes_between_members_as_percent_of_their_mean_size": 4.2}}}]}